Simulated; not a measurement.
{"formula": "Y3HfRu4", "space_group": "R-3m", "property": "Mössbauer parameters", "of": {"nucleus": "99Ru"}, "method": {"name": "r²SCAN", "program": "dft", "known_error": "In our tests its isomer shifts missed 11 measured ones by 0.06 mm/s on average, of a range of 1.9."}, "notes": ["The parameters are for atoms at rest. Velocities are for the γ ray of 89.4 keV. The coupling is eQVzz, for the excited level's tabulated quadrupole moment Q of +231 mb (Stone, IAEA, INDC(NDS)-0833, 2021). A site's number counts its element's sites in the structure's order.", "The isomer shift is against Ru metal, from the density at the nucleus by a straight line that is fitted to the measured shifts of 11 sites. Four of those are complex ions, which we calculated in salts of our own choice. We haven't compared this nucleus's calculated couplings with measured ones.", "Spin–orbit coupling is left out, which can move the gradients at and beside Hf. In our tests it moved some heavy elements' by next to nothing, and Bi's in Bi₂Se₃ by over half."], "structure": {"cell": {"a": 4.725, "c": 23.246}, "sites": [["Y", "3a", 0, 0, 0], ["Y", "6c", 0, 0, 0.2491], ["Hf", "3b", 0, 0, 0.5], ["Ru", "6c", 0, 0, 0.1287], ["Ru", "6c", 0, 0, 0.3796]], "relaxed_in": "r²SCAN", "starting_structure": "a guess, made by putting other elements into a known structure and scaling its cell"}, "values": {"sites": {"Ru1": {"isomer_shift_mm_per_s": -0.18, "quadrupole_coupling_mm_per_s": 0.17, "Vzz_1e21_V_per_m2": 2.17, "asymmetry": 0, "Vzz_axis": "along c (towards a neighbouring Y)"}, "Ru2": {"isomer_shift_mm_per_s": -0.16, "quadrupole_coupling_mm_per_s": -0.15, "Vzz_1e21_V_per_m2": -1.96, "asymmetry": 0, "Vzz_axis": "along c (along its bonds to Hf and Y)"}}, "mean_isomer_shift_mm_per_s": -0.17}, "ground_state": {"method": "r²SCAN", "program": "dft", "energy_above_hull_meV_per_atom": 40, "magnetic_order": "none"}, "notes_on_the_results": {"notes": ["By Löwdin's projections, Ru1's d orbitals hold 7.50 electrons, and dxy + dx²−y² − (dxz + dyz)/2 − dz² is −0.05, with z along the axis of Vzz; Ru2's d orbitals hold 7.56 electrons, and dxy + dx²−y² − (dxz + dyz)/2 − dz² is +0.06, with z along the axis of Vzz. These counts move charge from anions to cations, so they compare only between sites with like neighbours, and to about 0.03 electron. A positive imbalance makes Vzz more positive, but uneven p orbitals, which aren't counted, often outweigh it."]}, "run_times": {"this_property": ["r²SCAN single point with electric field gradients, 2 runs (8 atoms): 11 s (1,372 k-points) and 21 s (2,916 k-points) on 16 vCPUs.", "r²SCAN single point (8 atoms, 784 k-points): 24 s on 4 vCPUs (AMD EPYC).", "Together these used 10 vCPU-minutes."]}}